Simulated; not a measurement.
{"formula": "Co2Sn3", "space_group": "R-3c", "property": "magnetic ordering temperature, exchange couplings and magnons", "method": {"name": "r²SCAN linear response, with a classical Monte Carlo", "program": "The DFT code and UppASD 6.0.2"}, "notes": ["The spins are turned slightly, with all the electrons free to relax, and the energy is mapped on E = −Σ J e·e over pairs of unit vectors, so a positive J favours parallel spins.", "The Curie–Weiss temperature is much rougher than an ordering temperature, and can have the wrong sign where couplings compete.", "A coupling's neighbours are the number of such pairs that an atom of its first site has, on average.", "The values leave out spin–orbit coupling.", "The remaining notes are on the crystal's structure and ground state.", "r²SCAN puts the magnetic metals Cr, Fe and Co too low in energy beside many of their compounds, so one that has been made can seem unstable, most of all where that element is among its competing phases. r²SCAN puts grey tin, the reference for Sn, about 0.1 eV per atom too far below white tin, the metal (against the real difference in Mehl et al., arXiv:2010.07168). So a metal's formation energy can be about 0.1 eV too high for each Sn atom, as our fit to measured intermetallics also finds, with a wide scatter. That changes its energy above the hull only where elemental Sn is a competing phase.", "r²SCAN can give a metal moments that are too large, or that the real one lacks, and can choose the wrong order."], "caution": "Some of these results are doubtful; see the notes after them.", "structure": {"cell": {"a": 6.174, "c": 17.615}, "sites": [["Co", "12c", 0, 0, 0.1709], ["Sn", "18e", 0.3523, 0, 0.25]], "relaxed_in": "r²SCAN", "starting_structure": "a calculated one from the Open Quantum Materials Database"}, "values": {"curie_temperature_K": 238, "mean_field_temperature_K": 288, "curie_weiss_temperature_K": 288, "model_keeps_the_order": true, "magnon_bandwidth_meV": 299, "spin_wave_stiffness_meV_Å2": 552, "exchange_stiffness_pJ_per_m": 4.0, "mean_spins_with_what_they_induce_μB": {"Co": 0.87}, "chief_couplings": [{"pair": "Co–Co", "distance_Å": 2.79, "neighbours": 1, "J_meV": -2.21}, {"pair": "Co–Co", "distance_Å": 3.57, "neighbours": 3, "J_meV": 6.21}, {"pair": "Co–Co", "distance_Å": 4.62, "neighbours": 6, "J_meV": 3.16}, {"pair": "Co–Co", "distance_Å": 4.71, "neighbours": 3, "J_meV": 7.54}, {"pair": "Co–Co", "distance_Å": 6.02, "neighbours": 1, "J_meV": 5.37}, {"pair": "Co–Co", "distance_Å": 7.13, "neighbours": 3, "J_meV": 2.38}]}, "ground_state": {"method": "r²SCAN", "program": "dft", "energy_above_hull_meV_per_atom": 152, "magnetic_order": "ferromagnetic"}, "notes_on_the_results": {"notes": ["In this calculation it is a metal.", "All of one atom's couplings add up to: Co +74.5 meV. The model fades them out between 12 and 24 Å, and each sum is of the faded ones, though the chief couplings are given whole.", "In the model this order is stable against every small turn, so no spiral, canting or other order lies lower.", "Moments this small change their size as they turn, which the model leaves out, so the temperatures may be wrong by a factor of two or more.", "The magnons are from linear spin-wave theory without anisotropy. Their stiffness is the geometric mean of three principal values that run from 480 to 590 meV Å². The higher magnons would be broadened by the electrons' spin flips. The model holds these small moments at a fixed size, so its magnons may be far off.", "The response is on a k-mesh of 448 points, with a smearing of 0.1 eV.", "A metal's distant couplings converge slowly. In our test on 142 metals of up to 16 atoms, by the force theorem, a k-mesh 1.5 times as fine, with the couplings faded out by 36 Å, changed the mean-field temperature by a median 1%. It changed those stiffnesses and magnon speeds that we would give as values by a median 3%, and one in ten by over 14%, and it reversed the order's stability against small turns in 9 of the metals.", "The remaining notes are on the crystal's structure and ground state.", "Another structure of this formula, one from Alexandria in space group C2/c, lies 13 meV per atom below the crystal."]}, "run_times": {"this_property": ["r²SCAN single point (10 atoms, 108 k-points, spin-polarised, light settings): 12 s on 4 vCPUs (AMD EPYC).", "r²SCAN single point with exchange couplings (10 atoms, 448 k-points, spin-polarised): 10 min on 8 vCPUs (Intel Xeon).", "UppASD, classical Heisenberg Monte Carlo temperature scan with the model's ground state and spin waves (4 spins and 2,390 couplings per cell, supercells of some thousands of spins): 4.7 min on 4 vCPUs (AMD EPYC).", "Together these used 1.7 vCPU-hours."]}}